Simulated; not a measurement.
{"formula": "Ca7Co4Sn13", "space_group": "P4/m", "property": "magnetic ground state among collinear orders", "method": {"name": "r²SCAN", "program": "dft", "known_error": "On metals of V to Ni other than oxides and halides in our tests, it told rightly whether a magnet has a net moment or is an antiferromagnet in 82 of 96, made strong magnets' net moments 14% too large on average, and gave moments to 13 of 22 that have no magnetic order. Its competing phases and elements may have used any of our builds. Put on one zero, their energies agreed within 0.13 meV per atom in nine of ten, but about one magnetic run in fifty ended in another state."}, "notes": ["The moments are spins alone, and a site's is that within a sphere whose radius is about 0.4 of its atom's shortest bond.", "The values with spin–orbit coupling rest on a further run, with no atom moved and the spins started along c. All the others leave it out.", "r²SCAN puts the magnetic metals Cr, Fe and Co too low in energy beside many of their compounds, so one that has been made can seem unstable, most of all where that element is among its competing phases.", "Plain r²SCAN's moments in the antiferromagnetic metals that we tested were about right where the measured ones are large, but 1 to 2 μB too high where those are about 2 μB or less. Plain r²SCAN also gives moments, small or large, to many metals that have no magnetic order."], "caution": "Some of these results are doubtful; see the notes after them.", "values": {"magnetic_order": "antiferromagnetic", "kind_of_order_is_decided_in_this_method": true, "net_moment_μB_per_formula_unit": 0.0, "site_moments_μB": {"Co": [0.58, -0.58]}, "with_spin_orbit": {"sizes_of_spin_moments_μB": {"Co": 0.54}}, "without_it_on_the_same_k_points": {"sizes_of_spin_moments_μB": {"Co": 0.56}}, "list_of_orders": [{"order": "the ground state's order (spins opposed in all of the Co–Co pairs at 4.61 Å, all at 4.72 Å and none at 5.65 Å)", "energy_meV_per_magnetic_atom": -6.0}, {"order": "spins opposed in all of the Co–Co pairs at 4.61 Å, half at 4.72 Å and none at 5.65 Å", "energy_meV_per_magnetic_atom": -2.3}, {"order": "spins opposed in all of the Co–Co pairs at 4.61 Å, all at 4.72 Å and all at 5.65 Å", "energy_meV_per_magnetic_atom": -2.0}, {"order": "spins opposed in none of the Co–Co pairs at 4.61 Å, all at 4.72 Å and none at 5.65 Å (0.4 μB on Co)", "energy_meV_per_magnetic_atom": -1.2}, {"order": "no moments", "energy_meV_per_magnetic_atom": 0}]}, "structure": {"cell": {"a": 11.145, "c": 4.609}, "sites": [["Ca", "1a", 0, 0, 0], ["Ca", "2f", 0, 0.5, 0.5], ["Ca", "4k", 0.3301, 0.3383, 0.5], ["Co", "4j", 0.1176, 0.7247, 0], ["Sn", "1c", 0.5, 0.5, 0], ["Sn", "4j", 0.1116, 0.281, 0], ["Sn", "4j", 0.2119, 0.5213, 0], ["Sn", "4k", 0.0765, 0.8042, 0.5]], "relaxed_in": "r²SCAN", "starting_structure": "a guess, made by putting other elements into another crystal's structure, and relaxing or resizing it with learned potentials"}, "ground_state": {"method": "r²SCAN", "program": "dft", "energy_above_hull_meV_per_atom": 68}, "notes_on_the_results": {"notes": ["By their coarse meshes of k-points, the list's energies can be several meV off.", "Spins are opposed in all of the Co–Co pairs at 4.61 Å and in all at 4.72 Å. Only some starts reach its moments, and DFT often gives such a metal moments that the real one lacks, so this one's may not be real.", "This is the lowest state found from 16 collinear starts. The list's distances and energies, per Co, are from rougher runs with fewer k-points, on the structure relaxed from parallel spins. With the full k-points, and relaxed only where that promised a gain, this state lies 4.9 meV per Co below the state without moments. Relaxing this order promised next to no gain, so its structure is the one to which the parallel start relaxed. The list leaves out further states, from −0.5 up."]}}